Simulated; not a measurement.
{"formula": "La3InO6", "space_group": "Cmc2_1", "property": "point defect", "of": {"defect": "N on O's site", "site": ["O", "4a", 0, 0.4681, 0.734]}, "method": {"name": "r²SCAN supercell at one k-point, searched from several starting structures in PBEsol, relaxed in VASP, given its energies by single points in our DFT code, corrected for its size, and set against HSE06's band edges", "program": "VASP 6.6.1 for the supercells' structures, with our DFT code for their energies, our DFT code for the band edges and the permittivity, and pydefect 0.10.1 for the correction", "known_error": "Twenty-four acceptors' levels were 0.26 eV from measured ones on average, and mostly too deep; formation energies were 0.5 eV off for Schottky and Frenkel pairs, nearly all in halides, and a like calculation of neutral oxygen vacancies was 0.8 eV off. All those tests but the oxygen vacancies' had VASP's energies for the supercells, and not our DFT code's. The cells weren't relaxed again in our DFT code, which would usually change the energies only slightly. A capture's relaxation and emission peak are more sensitive to that."}, "notes": ["The remaining notes are on the crystal's structure and ground state.", "The gap in r²SCAN is typically 20 to 30% too narrow, by our tests."], "structure": {"cell": {"a": 9.466, "b": 11.902, "c": 5.842}, "sites": [["La", "4a", 0, 0.1034, 0], ["La", "8b", 0.1958, 0.3934, 0.0432], ["In", "4a", 0, 0.314, 0.5678], ["O", "4a", 0, 0.2823, 0.2256], ["O", "4a", 0, 0.4681, 0.734], ["O", "8b", 0.1594, 0.0135, 0.2732], ["O", "8b", 0.1595, 0.2365, 0.7569]], "relaxed_in": "r²SCAN", "starting_structure": "a calculated one from the Alexandria database"}, "values": {"host_band_gap_eV": 4.28, "stable_charges": null, "transition_levels": [{"charges": "+3/+2", "above_valence_band_eV": null, "below_conduction_band_eV": null}, {"charges": "+2/+1", "above_valence_band_eV": null, "below_conduction_band_eV": null}, {"charges": "+1/0", "above_valence_band_eV": null, "below_conduction_band_eV": null}, {"charges": "0/-1", "above_valence_band_eV": 2.1, "below_conduction_band_eV": 2.18}], "formation_energy_with_fermi_level_at_valence_band_top_eV": {"+3": null, "+2": null, "+1": null, "0": 2.84, "-1": 4.94}, "formation_energy_with_fermi_level_in_mid_gap_eV": 2.8, "growth_for_these_energies": {"favours_the_defect": "most", "chemical_potentials_from_elements_at_0_K_eV": {"N": -1.03, "O": -3.19}, "in_equilibrium_with": ["the phases into which the crystal would decompose, in its place", "elemental In", "N₂ gas at 1000 K and 1 bar", "solid La₂O₃ from the Materials Project", "solid LaInO₃ from the Materials Project"]}, "unpaired_electrons": {"+3": null, "+2": null, "+1": null, "0": 1, "-1": 0}, "capture_of_a_carrier": {"charge_before": 0, "captures": "electron", "zero_phonon_line_eV": 2.18, "relaxation_energy_eV": 0.97, "mean_phonon_energy_meV": 42, "huang_rhys_factor": null, "classical_barrier_to_nonradiative_capture_eV": null, "emission_peak_if_radiative_eV": 1.2, "emission_width_at_300_K_eV": 0.58}}, "ground_state": {"method": "r²SCAN", "program": "our DFT code", "energy_above_hull_meV_per_atom": 29, "magnetic_order": "none"}, "notes_on_the_results": {"notes": ["Charges from +3 to −1 were calculated, in a supercell of 60 atoms whose images lie 9.6 Å apart. There, at one mean-value k-point, away from Γ, VASP relaxed 20 defect structures with PBEsol, and then, with r²SCAN, the best at each charge that the defect held. A relaxation stops, often at its first step in the second functional, once it is predicted to gain under 4 meV more in the first or 8 meV in the second, and that gain is counted. One that runs out of steps may have up to 50 meV left. The size correction (after Kumagai and Oba) uses a static permittivity of 17.3 to 18.4 by axis. Of three sites it is on the one that is lowest at a charge of −1, by 0.17 and 0.87 eV in PBEsol. Its other charges were started only there, and on another site its levels may differ. Of the four sites that O has, only three were calculated.", "Aligned by the mean electrostatic potential, HSE06's valence-band top lies 0.68 eV below r²SCAN's, and its conduction-band bottom 0.30 eV above r²SCAN's, whose gap is 3.30 eV with the supercell's settings. Unless it is said below, a deep level stays put while those edges move, so its depth changes by that edge's shift.", "The formation energies and levels are from single points in our DFT code with r²SCAN, at the same k-point, on the structures that VASP relaxed: the perfect cell's and the defect's at charges of +3, +2, +1, 0 and −1. The elements' energies are our DFT code's too, as the chemical potentials are. The structures, the spins, the orbitals that decide which states count and the relaxation that follows a capture are VASP's. So are r²SCAN's own gap and band edges above, and the energy by which the perfect crystal traps a carrier, which therefore compares only roughly with the energies here.", "At a charge of −1, it has 1 In at 2.11 Å and 4 La at 2.65 to 2.70 Å, where O had 1 In at 2.08 Å and 4 La at 2.73 Å. At a charge of 0, with one unpaired electron and 78% of the atoms' spin on one N, it has 1 In at 2.14 Å and 4 La at 2.71 to 2.84 Å, where O had 1 In at 2.08 Å and 4 La at 2.73 Å. At a charge of +1, it has 1 O at 1.52 Å, 1 In at 2.19 Å and 4 La at 2.62 to 2.94 Å, where O had 1 In at 2.08 Å and 4 La at 2.73 Å, and one O atom has moved 1.5 Å towards the defect's site. At a charge of +2, with one unpaired electron and 87% of the atoms' spin on one N and one O, it has 1 O at 1.37 Å and 2 La at 2.69 to 2.72 Å, where O had 1 In at 2.08 Å and 4 La at 2.73 Å (of which 2 La are now 3.00 to 3.05 Å away and 1 In is now 2.29 Å away), and one O atom has moved 1.6 Å towards the defect's site. At a charge of +3, with two unpaired electrons and 87% of the atoms' spin on one N and one O, it has 1 O at 1.29 Å and 2 La at 2.75 to 2.81 Å, where O had 1 In at 2.08 Å and 4 La at 2.73 Å (of which 2 La are now 4.03 to 4.07 Å away and 1 In is now 2.42 Å away), and lies 1.6 Å off the site.", "These energies put the crystal 29 meV per atom above its competing phases of other formulas, which is within the functional's error, so it is taken as level with them, which narrows the chemical potentials' range or fixes them.", "At a charge of 0 the defect can capture an electron from the conduction-band bottom, which frees 2.18 eV. The atoms then move, by 3.3 amu^½ Å in mass-weighted distance, and give 0.97 eV to phonons, so the emission peaks at 1.20 eV. Of that relaxation, 0.35 eV is the correction for the cell's size, mostly for the ions' polarisation beyond it. The motion and its forces are only those within the cell. By the forces that set off that motion, the phonons' mean energy is 42 meV. That makes the band 0.47 eV wide at half its height in the cold, and 0.58 eV at 300 K. The classical barrier to capture and the Huang–Rhys factor are too sensitive to the small forces that were left on the initial structure to be given. Any error in HSE06's gap passes into these energies. Stiff modes rule the phonons' mean energy, so a Huang–Rhys factor made from it would be a lower bound. The electron is taken from its band's edge, though by this method it first traps itself in this crystal, by perhaps 0.26 eV, which would lower the zero-phonon line by as much. In our tests in GaN, this method's emission peaks were 0.15 to 0.9 eV too low.", "N₂ and O₂ are taken as no richer than at 1000 K and 1 bar, and all else is at 0 K. With the Fermi level near enough to the valence-band top its energy is below zero, so it would form until it had pushed the Fermi level back.", "The charge +1 came out stable by no more than this method's error, so it may not be stable at all. No charge more positive than +3 was calculated, though it may reach one, so a level may be missing, and the formation energy too high. Each charge's spin was chosen at a k-point that splits degenerate levels, and in PBEsol unless another came close there, so a higher one may be the true one. Only the nearest neighbours are listed, so longer bonds may be left out. HSE06 often makes so wide a gap too narrow, by a few tenths of an eV or, in the widest, by over 2 eV, so levels may lie further from one edge or both than is given, and one just inside the true gap may be missed. The edges' error also passes into the formation energies of charged states, and of those with a shallow or localised carrier.", "With two or more holes, this defect may have a lower structure than the search found, since the atoms around it can then bond or move in more ways than were tried. So the values that this is likeliest to change aren't given, and the others are for the structures that were found."]}, "run_times": {"this_property": ["Our DFT code, r²SCAN single point, 7 runs: from 20 s (20 atoms, 32 k-points) to 77 s (60 atoms, 1 k-point, spin-polarised, charged cell) on 4 vCPUs (Intel Xeon), summing to 5.8 min.", "Our DFT code, HSE06 single point with band energies (20 atoms, 16 k-points, bands at 2 k-points): 47 s on 16 vCPUs (AMD EPYC 9R45).", "Our DFT code, r²SCAN single point with band energies (20 atoms, 54 k-points, bands at 4 k-points): 64 s on 4 vCPUs (AMD EPYC 7R43).", "Our DFT code, r²SCAN DFPT Γ-point phonons, permittivity and Born charges with their ground state (20 atoms, 32 k-points, further k-points of its own for the field's response): 1.7 min on 16 vCPUs (AMD EPYC).", "pydefect, finite-size charge corrections, 23 runs: 2 to 5 s each on 4 vCPUs, summing to 64 s.", "Its runs, timed or not, include those on the perfect crystal, and any on an element, but not those behind its hull of competing phases."]}}